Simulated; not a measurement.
{"formula": "Zr3NiIrAuZn3", "space_group": "P-6", "property": "electric field gradients and quadrupole couplings", "method": {"name": "r²SCAN", "program": "our DFT code", "known_error": "These runs use's own PAW data, which differ from the ground state's."}, "notes": ["The gradients are for atoms at rest. Vzz is the tensor's principal value of largest size. A coupling is the size of eQVzz/h, for the isotope's tabulated quadrupole moment Q (Stone, IAEA, INDC(NDS)-0833, 2021).", "Spin–orbit coupling is left out, which can move the gradients at and beside Ir and Au. In our tests it moved some heavy elements' by next to nothing, and Bi's in Bi₂Se₃ by over half."], "caution": "Some of these results are doubtful; see the notes after them.", "structure": {"cell": {"a": 7.164, "c": 3.417}, "sites": [["Zr", "3j", 0.074, 0.3333, 0], ["Ni", "1b", 0, 0, 0.5], ["Ir", "1d", "1/3", "2/3", 0.5], ["Au", "1e", "2/3", "1/3", 0], ["Zn", "3k", 0.3856, 0.3229, 0.5]], "relaxed_in": "r²SCAN", "starting_structure": "a calculated one from the Open Quantum Materials Database"}, "values": {"sites": {"Zr": {"Vzz_1e21_V_per_m2": 4.54, "asymmetry": 0.38, "isotope": "91Zr", "quadrupole_coupling_size_MHz": 19.3, "highest_NQR_line_MHz": 5.64}, "Ni": {"Vzz_1e21_V_per_m2": 6.08, "asymmetry": 0.0, "isotope": "61Ni", "quadrupole_coupling_size_MHz": 23.8, "highest_NQR_line_MHz": 11.9}, "Ir": {"Vzz_1e21_V_per_m2": 39.6, "asymmetry": 0.0, "isotope": "191Ir", "quadrupole_coupling_size_MHz": 781, "highest_NQR_line_MHz": 391}, "Au": {"Vzz_1e21_V_per_m2": 19.0, "asymmetry": 0.0, "Vzz_axis": "along c", "isotope": "197Au", "quadrupole_coupling_size_MHz": 252, "highest_NQR_line_MHz": 126}, "Zn": {"Vzz_1e21_V_per_m2": 2.84, "asymmetry": 0.95, "isotope": "67Zn", "quadrupole_coupling_size_MHz": 8.38, "highest_NQR_line_MHz": 2.24}}}, "ground_state": {"method": "r²SCAN", "program": "our DFT code", "energy_above_hull_meV_per_atom": 3, "magnetic_order": "none"}, "notes_on_the_results": {"notes": ["By Löwdin's projections in our DFT code, Au's d orbitals hold 9.66 electrons, and dxy + dx²−y² − (dxz + dyz)/2 − dz² is −0.06, with z along the axis of Vzz. These counts move charge from anions to cations, so they compare only between sites with like neighbours, and to about 0.03 electron. A positive imbalance makes Vzz more positive, but uneven p orbitals, which aren't counted, often outweigh it.", "The gradient at Au is less sure than the known error says. Those of linear gold(I) were 11 to 38% too small, and those of square-planar gold(III) up to 1.9 mm/s off, most of all where the measured one is near zero.", "The gradient at Ir is less sure than the known error says.", "The gradient at Ni is less sure than the known error says. In our repeats of gradients over 0.3 × 10²¹ V/m² that passed our other checks, our DFT code's and VASP's sizes differed by over a quarter at 17 of 48 sites of Ni, against 4% of the sites of most other elements.", "At Zr, Ni, Ir and Zn, a coarser mesh of k-points may change the gradient by up to a quarter, or by 0.04 × 10²¹ V/m² where it is small.", "Where the asymmetry is near 1, Vzz's sign and axis say little."]}, "run_times": {"this_property": ["Our DFT code, r²SCAN single point with electric field gradients (9 atoms, 3,456 k-points): 4.8 min on 4 vCPUs (Intel Xeon).", "Our DFT code, r²SCAN single point with electric field gradients on a coarser k-mesh as a check (9 atoms, 1,425 k-points): 62 s on 4 vCPUs (Intel Xeon).", "Our DFT code, r²SCAN single point (9 atoms, 735 k-points): 49 s on 4 vCPUs (AMD EPYC).", "Together these used 26 vCPU-minutes."]}}